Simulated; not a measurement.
{"formula": "RbNp3O9", "space_group": "Pm", "property": "relaxed structure and formation energy", "method": {"name": "r²SCAN", "program": "dft", "known_error": "On compounds of Pa to Cm in our tests, with or without rVV10, it missed over 50 measured formation enthalpies by 0.07 to 0.08 eV per atom and 147 volumes by 2.2% on average."}, "notes": ["A learned potential took the relaxation's first steps, and DFT finished it. No distortion of lower symmetry was looked for, except any that an order of spins or orbitals brings, so the crystal may be unstable against one.", "The values with spin–orbit coupling rest on a further run, with no atom moved and the spins started along c. All the others leave it out. With Pa to Cm we haven't tested the coupling's effect on the formation energy against measurement, and it can differ much between functionals and between programs.", "The hull is built from a list of measured and predicted phases of these elements, in the same method. Most of those were relaxed by a learned potential and then loosely by DFT, which in a few left the potential's cell as it was.", "In our tests the cohesive energies of Th to Cm missed by up to 1 eV per atom.", "A label such as Np1 counts that element's sites, in the structure's order.", "The formation energy is relative to bcc Rb, α-Np and O₂ molecules.", "A partly filled 5f shell has several states in r²SCAN, and a calculation can end in one that is up to 0.1 eV per atom above the lowest, with another gap and another ranking of the magnetic orders. An order of the 5f electrons can distort a crystal far more here than it really does: in our tests it strained a cubic one by 3.5%.", "The moments on neptunium are the spins alone, without the orbital moment, which opposes the spin and is usually as large or larger. The real moments on neptunium, and their order, may be quite different, or they may vanish.", "Neptunium has no stable isotope, so this crystal is radioactive.", "With spin–orbit coupling a gap in r²SCAN is usually too narrow, so it needn't be nearer the real one than the gap without.", "r²SCAN can choose the wrong magnetic order, or give one to a crystal that really has none."], "caution": "Some of these results are doubtful; see the notes after them.", "values": {"formation_energy_eV_per_atom": -2.99, "energy_above_hull_meV_per_atom": 35, "cohesive_energy_eV_per_atom": 6.02, "band_gap_eV": 0.21, "gap_is_direct": false, "least_direct_gap_eV": 0.79, "density_g_per_cm3": 6.78, "volume_Å3_per_atom": 17.71, "magnetic_order": "ferrimagnetic", "kind_of_order_is_decided_in_this_method": true, "net_moment_μB_per_formula_unit": 2.0, "formation_energy_with_spin_orbit_eV_per_atom": -3.042, "band_gap_with_spin_orbit_eV": 0.0, "dimensions_of_bonding": 3, "is_polar": true, "nearest_neighbours_Å": {"Np–O": 1.9, "Rb–O": 3.09}, "neighbours": {"Rb": "10 O at 3.09 to 3.68 Å [5 more O at 3.89 to 3.98 Å]", "Np1 and Np3": "6 O at 1.90 to 2.22 Å [NpO₆ octahedron, uneven bonds, angles 86 to 94°]", "Np2": "6 O at 2.03 to 2.33 Å [NpO₆ octahedron, uneven bonds, angles 81 to 98°]", "O1 and O3": "2 Np at 2.07 to 2.08 Å (176 to 177° apart) and 1 Rb at 3.48 to 3.58 Å", "O2": "2 Np at 2.07 Å (180° apart)", "O4, O6 and O7": "2 Np (1 at 1.90 to 1.97 and 1 at 2.22 to 2.33 Å) (141 to 151° apart) and 2 Rb at 3.34 to 3.68 Å", "O5": "2 Np at 2.03 and 2.13 Å (145° apart)", "O8": "2 Np at 2.05 and 2.14 Å (141° apart) and 2 Rb at 3.09 Å", "O9": "2 Np at 1.96 and 2.21 Å (154° apart)"}, "shortest_distances_of_other_pairs_Å": {"Np–Np": 3.96}, "lowest_mixture_of_other_formulas": [{"formula": "Rb2Np2O7", "space_group": "Imma", "share_of_atoms": 0.423, "formation_energy_eV_per_atom": -2.879, "structure_is_by_analogy": true}, {"formula": "NpO3", "space_group": "I4/mcm", "share_of_atoms": 0.308, "formation_energy_eV_per_atom": -2.971, "structure_is_by_analogy": true}, {"formula": "Np2O5", "space_group": "C2/c", "share_of_atoms": 0.269, "formation_energy_eV_per_atom": -3.315, "structure_is_from": "the Materials Project"}], "energy_above_that_mixture_meV_per_atom": 35}, "structure": {"cell": {"a": 7.915, "b": 4.148, "c": 7.995, "beta": 118.68}, "sites": [["Rb", "1a", 0, 0, 0], ["Np", "1b", 0.0324, 0.5, 0.5747], ["Np", "1b", 0.5317, 0.5, 0.5735], ["Np", "1b", 0.533, 0.5, 0.0742], ["O", "1a", 0.0312, 0, 0.5804], ["O", "1a", 0.5321, 0, 0.0733], ["O", "1a", 0.5383, 0, 0.5826], ["O", "1b", 0.2277, 0.5, 0.8459], ["O", "1b", 0.2447, 0.5, 0.484], ["O", "1b", 0.4352, 0.5, 0.2502], ["O", "1b", 0.6332, 0.5, 0.8989], ["O", "1b", 0.824, 0.5, 0.6737], ["O", "1b", 0.8339, 0.5, 0.3069]], "relaxed_in": "r²SCAN", "before_relaxation": {"source": "a calculated one from the Alexandria database", "space_group": "P6/mmm", "cell": {"a": 8.012, "c": 4.156}, "sites": [["Rb", "1a", 0, 0, 0], ["Np", "3g", 0.5, 0, 0.5], ["O", "3f", 0.5, 0, 0], ["O", "6m", 0.2064, 0.4128, 0.5]]}}, "notes_on_the_results": {"notes": ["The crystal's relaxation began in space group P6/mmm with 13 atoms in the primitive cell, and didn't keep that symmetry.", "Through its 6 O, each Np shares corners with 6 Np (Np–O–Np 141 to 180°). That count leaves out Rb.", "Another structure of this formula, one from Alexandria in space group P6/mmm, lies 11 meV per atom above the crystal.", "Against the structure on which the magnetic orders were first compared, the lowest one's relaxation strains the crystal by up to 2.0% and shifts atoms by up to 0.49 Å.", "The band gap is indirect, from the zone-boundary point k = (0.5, 0, 0) to the zone-boundary point k = (0, 0.5, 0). Both edges of the gap belong to the majority spin. The least direct gap within one spin lies at Γ. r²SCAN puts the filled 5f levels of neptunium too high and the empty ones too low, so the real gap may be much wider than r²SCAN's, as it was by 1.5 to 2 eV in our tests of three dioxides. Here k is in the reciprocal axes of the conventional cell.", "With spin–orbit coupling it has no gap, as the valence and conduction bands, of both spins together, overlap by at least 0.08 eV."]}, "run_times": {"relaxation_and_ground_state": ["The learned potential PET-OMat, first guess at the structure, which DFT may not use (13 atoms): 14 s on 4 vCPUs (Intel Xeon).", "r²SCAN single point, 4 runs (13 atoms): from 11 s (200 k-points, light settings) to 55 s (200 k-points, spin-polarised, light settings) on 4 vCPUs (Intel Xeon), summing to 2.4 min.", "r²SCAN single point, 21 runs (spin-polarised): from 12 s (13 atoms, 200 k-points, light settings) to 3.3 min (26 atoms, 96 k-points) on 16 vCPUs, summing to 26 min.", "r²SCAN relaxation, 3 runs (spin-polarised): from 53 s (13 atoms, 225 k-points, 5 steps) to 5.6 min (26 atoms, 48 k-points, 17 steps) on 16 vCPUs, summing to 11 min.", "r²SCAN relaxation, unconverged (26 atoms, 48 k-points, spin-polarised, 30 steps): 26 min on 16 vCPUs (Intel Xeon).", "r²SCAN single point with band energies, 2 runs (13 atoms, 168 k-points, spin-polarised): 36 s (bands at 25 k-points) and 67 s (bands at 164 k-points) on 16 vCPUs (AMD EPYC).", "r²SCAN single point with band energies (13 atoms, 54 k-points, bands at 15 k-points, spin-polarised): 1.8 min on 4 vCPUs (Intel Xeon).", "r²SCAN+SOC single point with band energies (13 atoms, 54 k-points, bands at 15 k-points): 3.8 min on 16 vCPUs (Intel Xeon).", "Together these used 19 vCPU-hours."]}}